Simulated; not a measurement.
{"material": "amorphous Al₅₆B₂₉Ca₁₅ oxide", "family": "silicate glasses and oxynitrides", "design": {"base": "Al", "second": "B", "second_percent": 29, "third": "Ca", "third_percent": 15, "fourth": null, "fourth_percent": 0, "nitrogen": 0}, "nominal_atomic_percent": {"Al": 23.09, "B": 11.96, "Ca": 6.19, "O": 58.76}, "method": "One cell of this glass, which learned potentials quenched from the melt and DFT then relaxed. One cell's values scatter about the glass's. Springs kept the hot anions from pairing. So fast a quench leaves more disorder than a real glass has, and the composition may really crystallise or unmix. VASP then calculated the cells in r²SCAN+rVV10 at one k-point, without spin. A cell counts as relaxed if no force is over 0.15 eV/Å. A learned potential proposes how the ions follow a strain or a field, and directions in which it slides are pinned. That can leave one cell's modulus a fifth too high. The moduli are Voigt's averages, an upper bound. Neighbours are counted within 1.32 times the cation's usual distance to its three nearest anions, and their means are over the cations. The mean bond length averages each kind of bond's median. The formation energy is from the elements' crystals and molecules, whose runs had their own cutoff and k-meshes, with no correction. The electrons' responses are plain r²SCAN's. The spectrum is of independent electrons on a finer mesh, with the empty bands raised by HSE06's shift. Tauc's line is fitted where α is 30,000 to 200,000 per cm, and no gap is given where it ends well below the cells' lowest transitions. The index is at 633 nm, from ε∞ in a finite field, with that spectrum's dispersion.", "check_against_measurements": {"summary": "Against measurements on dense films and bulk glasses of oxides and oxynitrides, this method's mean error, and its root-mean-square error in a change, were: density 1% low and 5% (45 cases); Young's modulus 18% low and 21% (29 cases); index 1% high and 3% (34 cases); dielectric constant κ 3% low and 37% (76 cases); Tauc gap 13% low and 23% (31 cases, and 1 with no value). Over amorphous materials of all sorts, they were 1% high and 2% for 50 bond lengths, and 1% high and 13% for 53 coordination numbers. No formation energy or thermal conductivity was compared.", "properties": {"density": {"bar": "met", "least_change_taken_as_resolved": "12%"}, "Young's modulus": {"bar": "missed, with an error in a change of 21% (23% among films), against a bar of 11% and 64% for predicting no change", "least_change_taken_as_resolved": "26%"}, "refractive index": {"bar": "missed, with an error in a change of 4.1% among films, against a bar of 3.5% and 19% for predicting no change", "least_change_taken_as_resolved": "7%"}, "dielectric constant κ": {"bar": "missed, with an error in a change of 37% (45% among films), against a bar of 15% and 90% for predicting no change", "least_change_taken_as_resolved": "45%"}, "Tauc gap": {"bar": "missed, with an error in a change of 23%, against a bar of 9% and 39% for predicting no change", "least_change_taken_as_resolved": "26%"}, "mean bond length": {"bar": "missed, with an error in a change of 2.7% among films, against a bar of 2% and 22% for predicting no change", "least_change_taken_as_resolved": "4%"}, "mean coordination number": {"bar": "missed, with an error in a change of 13% (15% among films), against a bar of 10% and 69% for predicting no change", "least_change_taken_as_resolved": "17%"}}}, "atoms_in_the_cell": {"Al": 24, "B": 12, "Ca": 6, "O": 60}, "density_g_per_cm3": 2.789, "youngs_modulus_gpa": 88.459, "mean_coordination": 4.31, "mean_bond_length_angstrom": 1.859, "formation_energy_ev_per_atom": -3.074, "static_dielectric_constant": 7.938, "refractive_index": 1.635, "tauc_gap_ev": 6.139, "bulk_modulus_gpa": 77.583, "shear_modulus_gpa": 33.764, "electronic_dielectric_constant": 2.633, "hse06_gap_between_levels_at_gamma_ev": 5.431, "failures": [], "structure_from_the_learned_potential": {"cubic_cell_side_angstrom": 10.567, "positions_angstrom": {"Al": [[8.295, 9.871, 10.415], [8.182, 7.8, 7.914], [0.161, 7.867, 4.259], [8.818, 9.672, 2.813], [3.621, 4.911, 8.428], [8.97, 5.084, 0.652], [7.079, 2.749, 7.044], [8.093, 1.354, 4.471], [6.498, 5.606, 7.749], [4.061, 9.111, 3.917], [1.468, 5.362, 0.318], [0.184, 9.144, 8.886], [2.954, 7.902, 8.36], [6.785, 4.511, 4.559], [7.073, 2.649, 10.09], [5.84, 8.641, 8.892], [8.241, 6.442, 2.923], [4.881, 6.343, 2.877], [4.806, 1.204, 8.418], [5.259, 0.956, 5.245], [10.021, 2.894, 6.46], [6.642, 1.159, 1.524], [9.917, 5.93, 8.54], [9.568, 3.662, 3.62]], "B": [[2.123, 6.731, 2.566], [2.529, 9.784, 6.096], [1.469, 3.153, 2.391], [4.945, 7.19, 0.117], [2.712, 1.232, 10.301], [7.144, 7.711, 1.251], [0.03, 5.347, 5.936], [9.16, 9.32, 5.534], [0.887, 0.83, 7.344], [4.106, 10.236, 1.361], [3.441, 2.736, 6.331], [3.454, 2.424, 3.884]], "Ca": [[0.864, 0.677, 4.208], [4.14, 3.917, 1.028], [6.642, 8.054, 5.074], [2.842, 6.442, 5.404], [1.323, 9.238, 1.113], [10.038, 1.881, 9.514]], "O": [[1.95, 0.341, 6.647], [0.75, 2.185, 7.393], [4.327, 7.711, 9.541], [7.754, 0.991, 0.004], [2.806, 2.72, 5.072], [3.065, 0.157, 0.596], [9.939, 7.683, 8.363], [10.485, 10.087, 2.629], [3.032, 5.816, 2.992], [8.17, 5.971, 8.262], [8.706, 2.865, 7.578], [7.799, 0.79, 2.779], [0.1, 5.035, 7.263], [9.27, 4.954, 2.429], [5.38, 0.032, 1.292], [10.531, 0.034, 7.923], [8.439, 8.57, 6.381], [1.748, 8.614, 9.354], [1.418, 4.049, 1.432], [6.314, 7.425, 7.531], [7.864, 9.024, 1.354], [0.414, 6.491, 5.365], [9.675, 1.732, 5.163], [7.604, 9.064, 9.025], [6.837, 1.524, 5.767], [5.461, 4.799, 3.469], [2.765, 2.622, 2.695], [10.403, 5.464, 10.166], [10.218, 4.235, 5.204], [8.384, 10.019, 4.61], [3.009, 6.332, 7.625], [8.438, 3.682, 10.354], [10.512, 9.237, 5.357], [6.27, 2.247, 8.539], [4.677, 1.879, 3.867], [10.006, 9.806, 10.316], [4.549, 7.457, 4.271], [4.313, 1.651, 6.65], [2.738, 9.932, 4.749], [1.435, 1.546, 10.281], [5.068, 10.085, 8.375], [7.72, 5.982, 4.545], [5.333, 4.976, 8.834], [6.532, 4.341, 6.386], [9.241, 7.849, 3.327], [1.595, 6.817, 1.304], [8.11, 6.6, 1.003], [5.405, 9.913, 4.708], [6.169, 7.852, 0.163], [1.701, 7.702, 3.473], [4.586, 6.311, 1.049], [3.321, 3.778, 7.109], [7.898, 3.189, 4.034], [6.059, 2.717, 0.94], [2.77, 4.833, 9.923], [6.584, 7.341, 2.553], [2.918, 8.68, 6.745], [0.384, 2.696, 3.057], [3.664, 9.261, 2.225], [3.723, 1.851, 9.599]]}}, "structure_relaxed_by_dft": {"cubic_cell_side_angstrom": 10.56, "positions_angstrom": {"Al": [[8.288, 9.874, 10.406], [8.172, 7.797, 7.911], [0.169, 7.866, 4.252], [8.809, 9.676, 2.806], [3.625, 4.907, 8.421], [8.957, 5.094, 0.642], [7.071, 2.739, 7.044], [8.102, 1.347, 4.473], [6.497, 5.598, 7.748], [4.059, 9.087, 3.912], [1.462, 5.353, 0.308], [0.187, 9.143, 8.88], [2.957, 7.908, 8.346], [6.786, 4.5, 4.559], [7.058, 2.653, 10.082], [5.835, 8.634, 8.891], [8.235, 6.444, 2.92], [4.884, 6.334, 2.879], [4.787, 1.201, 8.411], [5.261, 0.947, 5.241], [10.02, 2.886, 6.457], [6.632, 1.161, 1.526], [9.912, 5.928, 8.53], [9.562, 3.681, 3.605]], "B": [[2.127, 6.72, 2.56], [2.514, 9.786, 6.073], [1.462, 3.144, 2.381], [4.935, 7.181, 0.117], [2.69, 1.233, 10.328], [7.138, 7.718, 1.246], [0.029, 5.34, 5.924], [9.159, 9.319, 5.537], [0.891, 0.843, 7.337], [4.109, 10.209, 1.363], [3.44, 2.733, 6.325], [3.454, 2.418, 3.875]], "Ca": [[0.871, 0.685, 4.185], [4.136, 3.924, 1.029], [6.646, 8.051, 5.068], [2.842, 6.428, 5.401], [1.314, 9.219, 1.115], [10.035, 1.896, 9.514]], "O": [[1.94, 0.357, 6.611], [0.758, 2.201, 7.404], [4.315, 7.705, 9.535], [7.741, 0.996, 0.002], [2.804, 2.727, 5.063], [3.039, 0.173, 0.658], [9.935, 7.681, 8.359], [10.479, 10.088, 2.621], [3.036, 5.804, 2.993], [8.168, 5.966, 8.249], [8.699, 2.865, 7.571], [7.798, 0.8, 2.775], [0.103, 5.035, 7.254], [9.26, 4.965, 2.418], [5.379, 0.029, 1.27], [10.534, 0.04, 7.924], [8.431, 8.57, 6.384], [1.758, 8.629, 9.343], [1.419, 4.059, 1.437], [6.307, 7.415, 7.534], [7.853, 9.031, 1.356], [0.419, 6.479, 5.339], [9.682, 1.691, 5.191], [7.597, 9.06, 9.022], [6.837, 1.519, 5.764], [5.466, 4.788, 3.467], [2.755, 2.605, 2.688], [10.391, 5.466, 10.155], [10.205, 4.222, 5.195], [8.38, 10.01, 4.604], [3.025, 6.335, 7.617], [8.424, 3.686, 10.348], [10.513, 9.228, 5.356], [6.252, 2.24, 8.534], [4.678, 1.867, 3.864], [9.997, 9.789, 10.313], [4.549, 7.438, 4.281], [4.31, 1.641, 6.641], [2.734, 9.924, 4.722], [1.415, 1.566, 10.322], [5.051, 10.074, 8.374], [7.726, 5.969, 4.54], [5.337, 4.972, 8.843], [6.524, 4.334, 6.384], [9.235, 7.852, 3.327], [1.601, 6.805, 1.294], [8.107, 6.609, 0.998], [5.397, 9.897, 4.703], [6.16, 7.85, 0.159], [1.705, 7.699, 3.461], [4.588, 6.299, 1.055], [3.33, 3.777, 7.107], [7.91, 3.184, 4.044], [6.045, 2.717, 0.941], [2.76, 4.816, 9.905], [6.576, 7.336, 2.555], [2.891, 8.678, 6.73], [0.366, 2.694, 3.048], [3.702, 9.197, 2.209], [3.701, 1.825, 9.599]]}}, "run_times": ["melt and quench on the learned potential PET-MAD-S 1.6 (with VASP's single points, to correct its pressure), 6 runs (97 to 102 atoms): 5,589 to 6,429 s each on 4 vCPUs (AMD EPYC).", "r²SCAN+rVV10 relaxation in VASP, 6 runs (97 to 102 atoms): 194 to 760 s each on 16 vCPUs (AMD EPYC, Intel Xeon).", "r²SCAN response to a field in VASP, 4 runs (97 to 102 atoms): 1,021 to 1,545 s each on 16 vCPUs (AMD EPYC).", "r²SCAN+rVV10 force constants in VASP, 4 runs (97 to 102 atoms): 460 to 648 s each on 16 vCPUs (AMD EPYC, Intel Xeon).", "r²SCAN+rVV10 elastic constants in VASP, 6 runs (97 to 102 atoms): 667 to 984 s each on 16 vCPUs (AMD EPYC, Intel Xeon).", "HSE06 levels in VASP, 4 runs (97 to 102 atoms): 151 to 230 s each on 16 vCPUs (AMD EPYC).", "r²SCAN optical spectrum in VASP, 4 runs (97 to 102 atoms): 513 to 798 s each on 16 vCPUs (AMD EPYC, Intel Xeon)."]}